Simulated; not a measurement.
{"formula": "MnTiTaO6", "space_group": "P4_2nm", "property": "altermagnetism and spin splitting", "method": {"name": "r²SCAN+U (U = 1.7 eV on Mn and 1.4 eV on Ti)", "program": "dft", "known_error": "Its classing of a given order agreed with a second analysis for all 137 antiferromagnets in our tests, so it is as sure as the calculated order and structure."}, "notes": ["These values belong to the calculated collinear order, which may well not be the real one, and another order would have others.", "In the calculated order, spins are opposed in half of the Mn–Mn pairs at 4.70 Å and in half at 5.56 Å. The real crystal's pattern can be another.", "The values leave out spin–orbit coupling.", "The remaining notes are on the crystal's structure and ground state.", "In our tests on oxides, the gap in r²SCAN with a U missed measured ones by 0.5 eV on average, and was about as often too wide as too narrow.", "r²SCAN+U can choose the wrong magnetic order, or give one to a crystal that really has none."], "structure": {"cell": {"a": 4.7, "c": 8.914}, "sites": [["Mn", "2a", 0, 0, 0], ["Ti", "2a", 0, 0, 0.3334], ["Ta", "2a", 0, 0, 0.6651], ["O", "4c", 0.1872, 0.1872, 0.4961], ["O", "4c", 0.1947, 0.1947, 0.1652], ["O", "4c", 0.1962, 0.1962, 0.8322]], "relaxed_in": "r²SCAN+U (U = 1.7 eV on Mn and 1.4 eV on Ti)", "starting_structure": "a calculated one from the Alexandria database"}, "values": {"is_altermagnet": false, "largest_spin_moment_within_a_sphere_μB": 3.38, "best_other_order_less_best_altermagnet_meV_per_magnetic_atom": -14}, "ground_state": {"method": "r²SCAN+U", "program": "dft", "energy_above_hull_meV_per_atom": 15, "magnetic_order": "antiferromagnetic"}, "notes_on_the_results": {"notes": ["It isn't an altermagnet, since a translation takes one spin's atoms to the other's, which makes the two spins' bands the same at every k-point. Of the orders that were searched, the best altermagnet lies 14 meV per Mn higher. That compares the best order of each sort on the structure and k-points of the search's rougher runs, and so leaves out what each gains by relaxing."]}}